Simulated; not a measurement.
{"formula": "Ba6Y2W3O18", "space_group": "R-3m", "property": "Seebeck coefficient against doping and temperature", "of": {"carriers": "holes"}, "method": {"name": "Boltzmann equation at a constant relaxation time, on HSE06's bands with spin–orbit coupling, as our own script fitted them to its levels and r²SCAN's", "program": "The DFT code and BoltzTraP2 26.3.1", "known_error": "In our only tests with gaps over 1 eV in r²SCAN, on three oxides and TiCoSb, whose gaps reach 2.2 eV, it fell short of all 14 measured coefficients, typically by a third. Our checks add no k-points between the lines that a note describes, so a value can occasionally be off by several times what they show, above all where many bands cross near an edge, as in a supercell."}, "notes": ["Each mass is that of one parabolic band with as many holes and the same conductivity or Seebeck coefficient.", "The values without an axis are for grains of all orientations side by side.", "While one sign of carrier conducts, the coefficient depends on how the relaxation time changes with energy, and not on its length. The second set of values has scattering in proportion to the density of states, which in doped crystals missed measurements by more, nearly always falling short, and sometimes had the wrong sign.", "Doping only moves the Fermi level in the static crystal's bands, which is crude at 10²¹ per cm³. Phonon drag and polarons are left out, and whether the crystal can be so doped or so heated isn't calculated.", "The remaining notes are on the crystal's structure and ground state.", "In a wide-gap oxide of Ti, V, Nb, Ta, Mo or W, the gap in r²SCAN is typically 0 to 15% below the measured edge of absorption, by our tests."], "caution": "Some of these results are doubtful; see the notes after them.", "values": {"net_doping_per_cm3": [1e+18, 1e+19, 1e+20, 1e+21], "seebeck_coefficient_microvolt_per_K": {"300 K": [744, 546, 354, 181], "600 K": [831, 632, 434, 239], "900 K": [859, 661, 462, 264]}, "seebeck_coefficient_with_scattering_by_density_of_states_microvolt_per_K": {"300 K": [603, 406, 218, 104], "600 K": [767, 569, 374, 203], "900 K": [834, 636, 438, 249]}, "seebeck_coefficient_by_axis_microvolt_per_K": {"a": {"300 K": [746, 548, 356, 187], "600 K": [838, 640, 442, 246], "900 K": [866, 667, 469, 270]}, "c": {"300 K": [736, 538, 342, 147], "600 K": [782, 584, 385, 184], "900 K": [805, 606, 408, 207]}}, "conductivity_over_relaxation_time_1e18_per_ohm_m_s": {"300 K": [0.0073, 0.073, 0.72, 6.7], "600 K": [0.0061, 0.061, 0.61, 5.9], "900 K": [0.0054, 0.054, 0.54, 5.3]}, "conductivity_over_relaxation_time_by_axis_1e18_per_ohm_m_s": {"a": {"300 K": [0.0092, 0.091, 0.9, 8.4], "600 K": [0.008, 0.08, 0.79, 7.8], "900 K": [0.0073, 0.073, 0.73, 7.1]}, "c": {"300 K": [0.0037, 0.037, 0.37, 3.4], "600 K": [0.0024, 0.024, 0.24, 2.1], "900 K": [0.0017, 0.017, 0.16, 1.5]}}, "fermi_level_below_the_valence_band_top_eV": {"300 K": [-0.14, -0.08, -0.02, 0.05], "600 K": [-0.36, -0.24, -0.12, 0.0], "900 K": [-0.6, -0.42, -0.24, -0.05]}, "conductivity_mass_in_electron_masses": {"300 K": [3.8, 3.8, 3.9, 4.2], "600 K": [4.6, 4.6, 4.6, 4.8], "900 K": [5.2, 5.2, 5.2, 5.4]}, "seebeck_mass_in_electron_masses": {"300 K": [7.0, 7.0, 7.2, 8.1], "600 K": [6.8, 6.8, 6.8, 6.7], "900 K": [5.7, 5.7, 5.6, 5.5]}, "highest_power_factor_over_relaxation_time_1e10_W_per_m_K2_s": {"300 K": 22, "600 K": 34, "900 K": 37}, "doping_at_that_power_factor_per_cm3": {"300 K": 1e+21, "600 K": 1e+21, "900 K": 1e+21}, "seebeck_coefficient_at_that_power_factor_microvolt_per_K": {"300 K": 181, "600 K": 239, "900 K": 264}, "gap_of_these_bands_eV": 4.08}, "structure": {"cell": {"a": 5.894, "c": 42.906}, "sites": [["Ba", "6c", 0, 0, 0.0884], ["Ba", "6c", 0, 0, 0.1872], ["Ba", "6c", 0, 0, 0.3639], ["Y", "6c", 0, 0, 0.2752], ["W", "3a", 0, 0, 0], ["W", "6c", 0, 0, 0.4491], ["O", "18h", 0.1531, 0.8469, 0.4186], ["O", "18h", 0.1546, 0.8454, 0.9743], ["O", "18h", 0.1579, 0.8421, 0.5302]], "relaxed_in": "r²SCAN", "starting_structure": "a guess, made by putting other elements into another crystal's structure, and relaxing or resizing it with learned potentials"}, "ground_state": {"method": "r²SCAN", "program": "dft", "energy_above_hull_meV_per_atom": 0, "magnetic_order": "none"}, "notes_on_the_results": {"notes": ["The bands are r²SCAN's, corrected by a fit to HSE06's own levels at 34 k-points. Near the edges the fit misses a point that is left out of it by about 2 meV, on average.", "The bands have a gap of 4.08 eV, against a gap of 3.10 eV in r²SCAN with spin–orbit coupling.", "The sums count the calculated bands' states within 1.2 eV of the band edges, with BoltzTraP2's limit on the Fermi function's argument (fd._FD_XMAX) set to 60. For the second set, our script finds the mean squared velocity at each energy in bins of 0.005 meV, on up to eight randomly shifted k-meshes.", "BoltzTraP2 interpolated the bands from 1,043 k-points that symmetry leaves distinct, and misses further points near the edges by about 1 meV. The crystal's lattice planes lie up to 14.3 Å apart, so each k-point near a band edge was put on a line of 16 across the zone, at right angles to those planes. As a check, the sums were repeated with lines of half as many, and with a Fourier series that is smoother from one line to the next, each time with other random shifts. That changes the given tables of Seebeck coefficients and conductivities by 2% or less, with a coefficient's size taken as at least 86 μV/K and at most 500.", "The highest power factor is sought among the dopings of 10¹⁷ to 10²¹ per cm³ that give the coefficient the carriers' own sign, and leave the Fermi level within 0.5 eV of the gap. At 300, 600 and 900 K it is still rising at one of those limits."]}, "run_times": {"this_property": ["r²SCAN+SOC single point with band energies, 7 runs (29 atoms, 25 k-points): from 22 s (bands at 4 k-points) to 75 s (bands at 47 k-points) on 16 vCPUs, summing to 4.8 min.", "Gaussian-process model of a hybrid's correction to the bands, 3 runs: 1 to 3 s each on 4 vCPUs (AMD EPYC), summing to 6 s.", "HSE06+SOC single point with band energies, 5 runs (29 atoms, 16 k-points, bands at 6 k-points, light settings): 3.3 to 6.6 min each on 32 vCPUs (Intel Xeon), summing to 24 min.", "r²SCAN+SOC single point with band energies, 13 runs (29 atoms, 25 k-points): from 97 s (bands at 66 k-points) to 9.5 min (bands at 67 k-points) on 16 vCPUs (Intel Xeon), summing to 55 min.", "BoltzTraP2, band interpolation and Boltzmann transport, 3 runs (29 atoms, 27 bands): from 19 s (527 irreducible k-points) to 31 s (1,043 irreducible k-points) on 4 vCPUs (AMD EPYC), summing to 72 s.", "Together these used 29 vCPU-hours."]}}